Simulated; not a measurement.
{"series": "The Al vacancy on Al3Ta (D022)", "what_changes": "the face", "about": "These values are gathered from the members' own records, and the series may have further members that aren't given here. A pair of members is compared in the methods that have both. The methods disagree on it if two put it in opposite orders, each by more than any stated margin, and it's otherwise too close to tell if one is within that margin. Signs are counted likewise. A percentage is null where the mean size is within the margin. Agreement between methods doesn't show that they're right.", "quantities": [{"quantity": "its migration barrier in the easiest direction, in eV", "methods_and_checks": ["Plane-wave DFT, on the structures of each member's meta-GGA, which began from a learned potential's search. PBEsol and RPBE are single points. A migration barrier is the highest saddle of the lowest route found on which the defect advances without end, over the lowest form that has the same atoms, which needn't lie on that route. The faces are bare and relaxed, and are ideal cuts unless a note says otherwise. A plane's energy here is the mean of an ideal cut's two sides, so a single face of another plane can be lower. This method missed its lab check. The main method differed from 11 measured barriers of a metal's own adatom, on faces of Al, Cu, Ir, Rh and W, by 22% on average (9 too high), and gave no value for 1 more. Our limit for passing is 20%. Vacancies, formation energies and compounds' faces are unchecked."], "members": [{"member": "(001)"}, {"member": "(101)", "note": "Its cell has 88 sites. In r²SCAN the Al adatom on (101) forms for under 0.15 eV, so in equilibrium this face wouldn't stay as it was cut.", "r²SCAN": 0.79, "PBEsol": 0.8, "RPBE": 0.63}, {"member": "(112)", "note": "Its cell has 80 sites. In r²SCAN the Al vacancy on (112) rests at 0 K as Ta vacancy and Ta on Al's site, which is 0.86 eV lower, and its barrier counts from there. From the route's own lowest form its barrier is 0.97 eV in r²SCAN.", "r²SCAN": 1.83, "PBEsol": 1.78, "RPBE": 1.68}]}, {"quantity": "its activation energy in the easiest direction, with its effective formation from the bulk at the exact composition, in eV", "methods_and_checks": ["Plane-wave DFT, on the structures of each member's meta-GGA, which began from a learned potential's search. PBEsol and RPBE are single points. A migration barrier is the highest saddle of the lowest route found on which the defect advances without end, over the lowest form that has the same atoms, which needn't lie on that route. The faces are bare and relaxed, and are ideal cuts unless a note says otherwise. A plane's energy here is the mean of an ideal cut's two sides, so a single face of another plane can be lower. This method missed its lab check. The main method differed from 11 measured barriers of a metal's own adatom, on faces of Al, Cu, Ir, Rh and W, by 22% on average (9 too high), and gave no value for 1 more. Our limit for passing is 20%. Vacancies, formation energies and compounds' faces are unchecked."], "members": [{"member": "(101)", "note": "Its cell has 88 sites. In r²SCAN the Al adatom on (101) forms for under 0.15 eV, so in equilibrium this face wouldn't stay as it was cut.", "r²SCAN": 1.06, "PBEsol": 1.14, "RPBE": 0.91}, {"member": "(112)", "note": "Its cell has 80 sites. In r²SCAN the Al vacancy on (112) rests at 0 K as Ta vacancy and Ta on Al's site, which is 0.86 eV lower, and its barrier counts from there. From the route's own lowest form its barrier is 0.97 eV in r²SCAN.", "r²SCAN": 3.07, "PBEsol": 2.95, "RPBE": 2.74}], "agreement": {"margin": 0.05, "all methods": {"on_each_member's_sign": {"agree": 2, "disagree": 0}, "on_each_pair's_order": {"agree": 1, "disagree": 0}}, "PBEsol against r²SCAN": {"on_each_member's_sign": {"agree": 2, "disagree": 0}, "on_each_pair's_order": {"agree": 1, "disagree": 0}, "mean_difference": -0.02, "mean_absolute_difference_as_percent_of_the_mean_size": 4.8, "mean_absolute_difference_in_changes_between_members_as_percent_of_their_mean_size": 10.0}, "RPBE against r²SCAN": {"on_each_member's_sign": {"agree": 2, "disagree": 0}, "on_each_pair's_order": {"agree": 1, "disagree": 0}, "mean_difference": -0.24, "mean_absolute_difference_as_percent_of_the_mean_size": 11.6, "mean_absolute_difference_in_changes_between_members_as_percent_of_their_mean_size": 9.0}}}]}